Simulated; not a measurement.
{"formula": "Sc3CrO6", "space_group": "R-3", "property": "effective masses", "method": {"name": "r²SCAN+U without spin–orbit coupling or phonons, as the bare bands' conductivity masses, averaged over each edge's carriers at 300 K", "program": "The DFT code and BoltzTraP2 26.3.1"}, "notes": ["A carrier's mass is the harmonic mean over directions.", "The distance to the next band is the least at one k-point, among the states within 0.1 eV of the edge.", "A density-of-states mass is that of one band with both spins which would hold as many carriers.", "The moments are held in their order, which a real crystal may have lost at 300 K. Another order, even of nearly the same energy, can halve or double a heavy mass.", "These masses can depend strongly on the U, and with the same U two codes differed by a quarter in one of our tests. Real carriers in such a crystal may hop as small polarons, which are left out.", "Coordinates of k are in the reciprocal axes of the conventional cell.", "The remaining notes are on the crystal's structure and ground state.", "In our tests on oxides, the gap in r²SCAN with a U missed measured ones by 0.5 eV on average, and was about as often too wide as too narrow.", "r²SCAN+U can choose the wrong magnetic order, or give one to a crystal that really has none."], "caution": "Some of these results are doubtful; see the notes after them.", "structure": {"cell": {"a": 8.773, "c": 10.225}, "sites": [["Sc", "18f", 0.0426, 0.2673, 0.2051], ["Cr", "3a", 0, 0, 0], ["Cr", "3b", 0, 0, 0.5], ["O", "18f", 0.0247, 0.2087, 0.4009], ["O", "18f", 0.0274, 0.1867, 0.8784]], "relaxed_in": "r²SCAN+U (U = 1 eV on Cr)", "starting_structure": "a calculated one from the Alexandria database"}, "values": {"electron_mass_mₑ": 3.8, "electron_masses_by_direction_mₑ": {"in the ab plane": 4.5, "along c": 2.9}, "electron_density_of_states_mass_mₑ": 4.2, "effective_density_of_conduction_states_at_300_K_per_cm3": 2.2e+20, "conduction_bottom_at": "zone-boundary point k = (0.5, 0.5, 0)", "distance_to_the_next_conduction_band_of_its_spin_eV": 0.04, "distance_to_the_conduction_bottom_of_the_other_spin_eV": 0.25, "hole_mass_mₑ": 4.9, "hole_masses_by_direction_mₑ": {"in the ab plane": 4.8, "along c": 5.3}, "hole_density_of_states_mass_mₑ": 6.0, "effective_density_of_valence_states_at_300_K_per_cm3": 3.7e+20, "valence_top_at": "zone-boundary point k = (0.5, 0.5, 0)", "distance_to_the_next_valence_band_of_its_spin_eV": 0.04, "distance_to_the_valence_top_of_the_other_spin_eV": 1.34}, "ground_state": {"method": "r²SCAN+U", "program": "dft", "energy_above_hull_meV_per_atom": 0, "magnetic_order": "ferromagnetic", "kind_of_order_is_decided_in_this_method": false}, "notes_on_the_results": {"notes": ["The remaining notes are on the crystal's structure and ground state.", "The magnetic order is undecided, since the lowest states are too close to rank with confidence.", "The gap depends on the order: in r²SCAN+U and on the same k-points, another state, with opposed spins and no net moment, has a gap that is 0.24 eV wider."], "on_the_method": {"known_error": "We have no test on magnets or on bands as narrow as its electrons' and holes', whose masses depend strongly on the functional and the U, and whose real carriers often hop as small polarons."}}, "run_times": {"this_property": ["r²SCAN+U single point with band energies, 5 runs (20 atoms, 6×6×6 k-mesh, spin-polarised): from 18 s (bands at 46 k-points) to 39 s (bands at 320 k-points) on 16 vCPUs (AMD EPYC), summing to 2.5 min.", "BoltzTraP2, band interpolation and Boltzmann transport (20 atoms, 11 bands, 359 irreducible k-points): 7 s on 4 vCPUs (AMD EPYC).", "Together these used 41 vCPU-minutes."]}}